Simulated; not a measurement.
{"formula": "Mg8RuIn2", "space_group": "Immm", "property": "electric field gradients and quadrupole couplings", "method": {"name": "r²SCAN", "program": "dft", "known_error": "In our tests on 74 crystals, 83 quadrupole couplings of various elements lay typically 10% from the measured ones, and within 25% four times in five, though small ones can be far off."}, "notes": ["The gradients are for atoms at rest. Vzz is the tensor's principal value of largest size. A coupling is the size of eQVzz/h, for the isotope's tabulated quadrupole moment Q (Stone, IAEA, INDC(NDS)-0833, 2021). A site's number counts its element's sites in the structure's order.", "Spin–orbit coupling is left out, which can move the gradients at and beside In. In our tests it moved some heavy elements' by next to nothing, and Bi's in Bi₂Se₃ by over half."], "caution": "Some of these results are doubtful; see the notes after them.", "structure": {"cell": {"a": 4.709, "b": 7.021, "c": 14.079}, "sites": [["Mg", "4g", 0, 0.2302, 0], ["Mg", "4i", 0, 0, 0.1722], ["Mg", "8l", 0, 0.2373, 0.3655], ["Ru", "2b", 0, 0.5, 0.5], ["In", "4j", 0.5, 0, 0.3167]], "relaxed_in": "r²SCAN", "starting_structure": "a calculated one from the Alexandria database"}, "values": {"sites": {"Mg1": {"Vzz_1e21_V_per_m2": -1.49, "asymmetry": 0.15, "isotope": "25Mg", "quadrupole_coupling_size_MHz": 7.19, "highest_NQR_line_MHz": 2.15}, "Mg2": {"Vzz_1e21_V_per_m2": 1.06, "asymmetry": 0.19, "isotope": "25Mg", "quadrupole_coupling_size_MHz": 5.12, "highest_NQR_line_MHz": 1.53}, "Mg3": {"Vzz_1e21_V_per_m2": -1.43, "asymmetry": 0.94, "isotope": "25Mg", "quadrupole_coupling_size_MHz": 6.88, "highest_NQR_line_MHz": 1.84}, "Ru": {"Vzz_1e21_V_per_m2": -4.71, "asymmetry": 0.26, "isotope": "101Ru", "quadrupole_coupling_size_MHz": 52.4, "highest_NQR_line_MHz": 15.5}, "In": {"Vzz_1e21_V_per_m2": -6.42, "asymmetry": 0.51, "Vzz_axis": "along a", "isotope": "115In", "quadrupole_coupling_size_MHz": 120, "highest_NQR_line_MHz": 19.6}}}, "ground_state": {"method": "r²SCAN", "program": "dft", "energy_above_hull_meV_per_atom": 38, "magnetic_order": "none"}, "notes_on_the_results": {"notes": ["At In, a coarser mesh of k-points changes the gradient by 6%.", "By Löwdin's projections, In's p orbital along the axis of Vzz holds 1.30 electrons, and the two across it 1.24 each on average. These counts move charge from anions to cations, so they compare only between sites with like neighbours, and to about 0.03 electron. In our tests an imbalance of under 0.2 electron followed the gradient poorly.", "At Mg1, Mg2, Mg3 and Ru, a coarser mesh of k-points may change the gradient by up to a quarter, or by 0.04 × 10²¹ V/m² where it is small.", "Where the asymmetry is near 1, Vzz's sign and axis say little.", "The remaining notes are on the crystal's structure and ground state.", "The crystal's relaxation began in space group C2/m with 11 atoms in the primitive cell, and ended within 0.03 Å of the higher symmetry of space group Immm."]}, "run_times": {"this_property": ["r²SCAN single point with electric field gradients, 2 runs (11 atoms): 10 s (384 k-points) and 22 s (800 k-points) on 16 vCPUs (AMD EPYC).", "r²SCAN single point (11 atoms, 384 k-points): 13 s on 16 vCPUs (AMD EPYC).", "Together these used 12 vCPU-minutes."]}}